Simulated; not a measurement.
{"formula": "Sr3MnTiO7", "space_group": "I4mm", "property": "phonon spectrum", "method": {"name": "harmonic phonons by finite displacements in r²SCAN+U", "program": "The DFT code for the forces and phonopy 4.13 for the interpolation, with our own scripts for the force constants and sums", "known_error": "In our tests of r²SCAN on magnetic insulators, mostly with a U, the highest optical frequency at Γ, without any longitudinal shift, was typically 1% from the measured one and at worst 35% (17 crystals), and the entropy, which lacks the spins' part, up to 22% too low (4)."}, "notes": ["The force constants are from frozen waves at 5 distinct wavevectors, on a superlattice that is at least 7 Å across.", "Its magnetic state has less symmetry than its space group, as has any distortion that comes with it, which can split modes, and where it makes two kinds of one named point, the softer is listed.", "The LO–TO splitting is from Born charges and ε∞ found by perturbation theory with PBEsol+U, on the crystal as relaxed in PBEsol+U, with a U of 3.9 eV on Mn, so the longitudinal modes and the highest frequency are less sure than the rest.", "The optical frequencies at Γ are without the shift of the longitudinal modes.", "On a superlattice under 10 Å across the displacements may be off by 5% or more, since it has few of the long waves on which they rest.", "The sums over the modes are given whether or not the crystal survives to each temperature, and leave out anharmonicity, thermal expansion and the spins' part.", "An instability between the calculated wavevectors could be missed, as could a weak one to a uniform strain.", "The Debye temperature is that of a Debye spectrum with the same mean frequency, and can lie far from the usual one, which rests on the sound waves.", "The dispersion's lines are in the reciprocal axes of the conventional cell, and run from Γ up to the wave that doubles the primitive cell. A point with * is interpolated, which is least sure for the lowest branches, and can make a real mode imaginary. At ζ = 0 the longitudinal modes have their shift for that direction. On a superlattice under 10 Å across, a low mode with * can be off by half or more, as one was in our test of HfVGe. The moments make some equivalent directions unlike. Each line is only one of those, and its indices don't say which.", "Wavevectors q are in the reciprocal axes of the conventional cell.", "The remaining notes are on the crystal's structure and ground state.", "In our tests on oxides, the gap in r²SCAN with a U missed measured ones by 0.5 eV on average, and was about as often too wide as too narrow.", "r²SCAN+U can choose the wrong magnetic order, or give one to a crystal that really has none."], "structure": {"cell": {"a": 3.854, "c": 20.213}, "sites": [["Sr", "2a", 0, 0, 0], ["Sr", "2a", 0, 0, 0.1797], ["Sr", "2a", 0, 0, 0.3682], ["Mn", "2a", 0, 0, 0.5853], ["Ti", "2a", 0, 0, 0.7792], ["O", "2a", 0, 0, 0.4912], ["O", "2a", 0, 0, 0.6799], ["O", "2a", 0, 0, 0.8763], ["O", "4b", 0, 0.5, 0.0865], ["O", "4b", 0, 0.5, 0.2782]], "relaxed_in": "r²SCAN+U (U = 1.7 eV on Mn and 1.4 eV on Ti)", "starting_structure": "a calculated one, made by putting other elements into a structure from the Materials Project or the Crystallography Open Database and relaxing it with the learned potential PET-OMat"}, "values": {"has_imaginary_modes": false, "highest_frequency_cm-1": 858, "optical_frequencies_at_gamma_cm-1": [99, 99, 113, 113, 166, 166, 171, 180, 180, 184, 201, 220, 220, 230, 230, 243, 259, 259, 285, 292, 292, 309, 310, 310, 346, 447, 470, 470, 502, 569, 569, 603, 673], "highest_longitudinal_frequency_at_gamma_cm-1": 712, "frequencies_at_zone_boundary_cm-1": {"q = (0, 0, 1)": [53, 53, 74, 74, 103, 120, 120, 122, 166, 166, 180, 180, 193, 201, 220, 220, 230, 230, 258, 258, 264, 285, 294, 294, 309, 310, 310, 431, 470, 470, 489, 569, 569, 594, 647, 708], "q = (1/2, 1/2, 0)": [54, 103, 113, 131, 131, 132, 138, 146, 147, 149, 157, 166, 177, 188, 229, 250, 266, 283, 342, 370, 375, 413, 417, 424, 431, 433, 458, 470, 490, 491, 496, 504, 542, 567, 730, 858], "q = (1/2, 0, 1/2)": [100, 113, 115, 118, 123, 130, 142, 150, 154, 174, 182, 202, 218, 219, 254, 261, 272, 279, 302, 314, 315, 322, 336, 342, 389, 393, 432, 437, 464, 494, 510, 526, 538, 552, 696, 806]}, "dispersion_cm-1": {"(ζ, 0, 0)": {"ζ = 0": [0, 0, 0, 99, 100, 113, 113, 166, 171, 176, 180, 181, 184, 201, 220, 227, 230, 243, 258, 259, 285, 292, 292, 309, 310, 310, 346, 441, 447, 470, 502, 512, 569, 603, 673, 712], "ζ = 1/2*": [100, 113, 115, 118, 123, 130, 140, 148, 157, 174, 186, 202, 212, 219, 254, 261, 272, 282, 302, 314, 316, 322, 332, 342, 388, 396, 432, 438, 461, 498, 508, 525, 538, 552, 696, 806], "ζ = 1": [53, 53, 74, 74, 103, 120, 120, 122, 166, 166, 180, 180, 193, 201, 220, 220, 230, 230, 258, 258, 264, 285, 294, 294, 309, 310, 310, 431, 470, 470, 489, 569, 569, 594, 647, 708]}, "(ζ, ζ, 0)": {"ζ = 0": [0, 0, 0, 99, 100, 113, 113, 166, 171, 176, 180, 181, 184, 201, 220, 227, 230, 243, 258, 259, 285, 292, 292, 309, 310, 310, 346, 441, 447, 470, 502, 512, 569, 603, 673, 712], "ζ = 1/4*": [94, 108, 114, 121, 129, 130, 137, 149, 171, 186, 195, 204, 208, 223, 239, 249, 249, 260, 307, 311, 332, 351, 355, 364, 371, 393, 405, 438, 474, 488, 490, 515, 534, 564, 696, 798], "ζ = 1/2": [54, 103, 113, 131, 131, 132, 138, 146, 147, 149, 157, 166, 177, 188, 229, 250, 266, 283, 342, 370, 375, 413, 417, 424, 431, 433, 458, 470, 490, 491, 496, 504, 542, 567, 730, 858]}, "(0, 0, ζ)": {"ζ = 0": [0, 0, 0, 99, 99, 113, 113, 166, 166, 171, 180, 180, 185, 219, 220, 220, 230, 230, 247, 259, 259, 285, 292, 292, 309, 310, 310, 432, 470, 470, 484, 569, 569, 603, 632, 694], "ζ = 1/2*": [32, 32, 58, 89, 89, 117, 117, 153, 166, 166, 180, 180, 192, 206, 220, 220, 230, 230, 258, 258, 258, 285, 293, 293, 309, 310, 310, 431, 470, 470, 486, 569, 569, 597, 640, 701], "ζ = 1": [53, 53, 74, 74, 103, 120, 120, 122, 166, 166, 180, 180, 193, 201, 220, 220, 230, 230, 258, 258, 264, 285, 294, 294, 309, 310, 310, 431, 470, 470, 489, 569, 569, 594, 647, 708]}}, "density_of_states": {"bin_width_cm-1": 50, "percent_of_modes": [0, 3, 18, 11, 11, 10, 9, 8, 7, 8, 7, 3, 0, 2, 1, 1, 1, 0]}, "mean_frequency_cm-1": 314, "mean_frequency_by_element_cm-1": {"Sr": 143, "Mn": 307, "Ti": 321, "O": 387}, "debye_temperature_of_the_mean_frequency_K": 602, "widest_gap_cm-1": 29, "branch_groups": [{"branches": 34, "range_cm-1": [0, 603], "kinetic_energy_percent": {"O": 56, "Sr": 26}}, {"branches": 2, "range_cm-1": [632, 858], "kinetic_energy_percent": {"O": 95}}], "zero_point_energy_meV_per_atom": 58.3, "vibrational_free_energy_meV_per_atom": {"50 K": 58, "100 K": 57, "200 K": 47, "298 K": 29, "600 K": -64, "1000 K": -244}, "vibrational_entropy_J_per_K_mol_atoms": {"50 K": 1.1, "100 K": 5.0, "200 K": 13.9, "298 K": 21.3, "600 K": 36.8, "1000 K": 49.1}, "isochoric_heat_capacity_J_per_K_mol_atoms": {"50 K": 3.0, "100 K": 9.0, "200 K": 16.6, "298 K": 20.2, "600 K": 23.5, "1000 K": 24.4}, "isochoric_specific_heat_at_298_K_J_per_g_K": 0.507, "mean_on_site_force_constant_N_per_m": {"Sr": 122, "Mn": 349, "Ti": 343, "O": 168}, "rms_displacement_along_one_axis_at_298_K_Å": {"Sr": 0.073, "Mn": 0.053, "Ti": 0.059, "O": 0.082}, "rms_displacement_along_one_axis_at_0_K_Å": {"Sr": 0.038, "Mn": 0.035, "Ti": 0.037, "O": 0.058}, "rms_displacement_by_axis_at_298_K_Å": {"Sr": {"c": 0.066, "perpendicular to c": 0.076}, "Mn": {"c": 0.052, "perpendicular to c": 0.054}, "Ti": {"c": 0.069, "perpendicular to c": 0.054}, "O": {"c": 0.081, "perpendicular to c": 0.083}}}, "ground_state": {"method": "r²SCAN+U", "program": "dft", "energy_above_hull_meV_per_atom": 11, "magnetic_order": "antiferromagnetic"}, "notes_on_the_results": {"notes": ["The zone's boundary is listed only where a wave doubles the cell. The softest mode there has 55% of its kinetic energy on Sr, 22% on O, 12% on Mn and 12% on Ti, and moves the atoms mostly perpendicular to c. Sr moves furthest.", "The forces are those of its calculated antiferromagnetic order at 0 K."]}, "run_times": {"this_property": ["r²SCAN+U single point, 97 runs (spin-polarised): from 33 s (24 atoms, 160 k-points) to 3.0 min (48 atoms, 80 k-points) on 16 vCPUs (AMD EPYC), summing to 2.5 h.", "PBEsol+U single point (24 atoms, 36 k-points, spin-polarised): 26 s on 4 vCPUs (AMD EPYC).", "PBEsol+U single point, 2 runs (24 atoms, spin-polarised): 15 s (128 k-points) and 20 s (160 k-points) on 16 vCPUs (AMD EPYC).", "PBEsol+U relaxation (24 atoms, 64 k-points, spin-polarised, 5 steps): 17 s on 16 vCPUs (AMD EPYC).", "PBEsol+U single point with band energies, 2 runs (24 atoms, 128 k-points, spin-polarised): 16 s (bands at 8 k-points) and 35 s (bands at 99 k-points) on 16 vCPUs (AMD EPYC).", "PBEsol+U DFPT permittivity and Born charges with their ground state (24 atoms, 128 k-points, further k-points of its own for the field's response, spin-polarised): 2.4 min on 16 vCPUs (AMD EPYC).", "phonopy, phonon spectrum and thermal properties from given force constants (12 atoms): 3 s on 4 vCPUs (AMD EPYC).", "phonopy, phonon density of states from given force constants (12 atoms): 2 s on 4 vCPUs (AMD EPYC).", "phonopy, phonon dispersion from given force constants (12 atoms): 2 s on 4 vCPUs (AMD EPYC).", "Together these used 41 vCPU-hours."]}}